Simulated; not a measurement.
{"formula": "La2SnSe4", "space_group": "C2/m", "property": "electronic permittivity and Born charges", "method": {"name": "HSE06 perturbation theory, with the ions held, on the structure from r²SCAN+rVV10", "program": "dft", "known_error": "In our tests of HSE06 on 19 crystals without moments, the electronic permittivity was typically 2% from the measured one, and at worst 35% too low."}, "notes": ["The indices and the reflectance, at normal incidence, hold well below the gap and above the vibrations, and the polarisability is by Clausius and Mossotti's relation. A single permittivity is a mean over directions, and the single index and the reflectance follow from the mean electronic permittivity. The principal indices are listed lowest first, and the birefringence is their spread.", "Tensors have x along a and y in the plane of a and b, and a Born tensor is that of the atom at its site's listed position, with a row for each direction of the field. An element's sites are numbered in the structure's order.", "The structure's stability wasn't tested in HSE06.", "The values leave out spin–orbit coupling.", "The remaining notes are on the crystal's structure and ground state.", "The gap in r²SCAN+rVV10 is typically 20 to 30% too narrow, by our tests."], "caution": "Some of these results are doubtful; see the notes after them.", "structure": {"cell": {"a": 15.11, "b": 4.352, "c": 7.679, "beta": 117.2}, "sites": [["La", "4i", 0.2826, 0, 0.2888], ["Sn", "2a", 0, 0, 0], ["Se", "4i", 0.1224, 0, 0.4307], ["Se", "4i", 0.3574, 0, 0.99]], "relaxed_in": "r²SCAN+rVV10", "starting_structure": "a calculated one from the Alexandria database"}, "values": {"electronic_permittivity": 7.85, "refractive_index": 2.8, "principal_refractive_indices": [2.65, 2.849, 2.9], "birefringence": 0.25, "reflectance_below_the_gap": 0.225, "electronic_polarisability_Å3_per_formula_unit": 37.3, "electronic_permittivity_tensor": [[7.45, 0, 0.64], [0, 8.12, 0], [0.64, 0, 7.97]], "born_charges_e": [{"site": "La", "mean": 4.16, "tensor": [[3.53, 0, -0.41], [0, 4.37, 0], [-0.17, 0, 4.57]]}, {"site": "Sn", "mean": 4.17, "tensor": [[3.77, 0, 1.52], [0, 4.58, 0], [1.2, 0, 4.15]]}, {"site": "Se1", "mean": -2.85, "tensor": [[-1.69, 0, -0.57], [0, -2.62, 0], [-0.28, 0, -4.23]]}, {"site": "Se2", "mean": -3.4, "tensor": [[-3.73, 0, 0.22], [0, -4.04, 0], [-0.15, 0, -2.42]]}]}, "ground_state": {"method": "r²SCAN+rVV10", "program": "dft", "energy_above_hull_meV_per_atom": 146, "magnetic_order": "none"}, "notes_on_the_results": {"notes": ["Those differ slightly, which adds to the error of any difference between the runs, and can by itself fail a check.", "The field's first k-mesh was too coarse, so HSE06's response is from a finer one.", "Where the gap without exact exchange is narrow or closed, as it is here, HSE06's electronic permittivity can be far off.", "The remaining notes are on the crystal's structure and ground state.", "Another structure of this formula, one built by analogy in space group I-42d, lies 106 meV per atom below the crystal."]}, "run_times": {"this_property": ["HSE06 single point (7 atoms, 24 k-points): 11 s on 16 vCPUs (Intel Xeon).", "HSE06 DFPT permittivity and Born charges with their ground state (7 atoms, 24 k-points): 16 min on 16 vCPUs (Intel Xeon).", "r²SCAN DFPT permittivity and Born charges with their ground state (7 atoms, 24 k-points): 1.7 min on 4 vCPUs (Intel Xeon).", "r²SCAN DFPT permittivity and Born charges with their ground state (7 atoms, 72 k-points, further k-points of its own for the field's response): 40 s on 16 vCPUs (Intel Xeon).", "HSE06 DFPT permittivity and Born charges with their ground state (7 atoms, 108 k-points, further k-points of its own for the field's response): 3.2 min on 32 vCPUs (Intel Xeon).", "Together these used 6.3 vCPU-hours."]}}